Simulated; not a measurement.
{"formula": "Zr", "space_group": "P6_3/mmc", "property": "Bader charges", "method": {"name": "r²SCAN, with Bader's analysis of an all-electron density by linearised augmented plane waves (LAPW), on the structure that was relaxed by PAW", "program": "The DFT code, after a first analysis in the DFT code", "known_error": "LAPW is used since a first analysis by PAW showed a very flat density between the atoms. There a small change of the density can create, remove or multiply the electrons outside the atoms, and the DFT code warns that even a small error or strain can change an atom's charge by over 1 e. We give no figure for LAPW's own error, and these values are for one functional, one volume and one k-mesh, and for its default basis. A larger basis can still change or remove a faint maximum."}, "notes": ["A Bader charge is not an oxidation state: in a salt it's usually smaller, and in an alloy it also counts how the atoms share the space.", "Our own script averages the atoms' charges, and gives any maximum of the density on a bond between two like atoms of a non-metal or metalloid to those atoms.", "Electrons between the atoms, as in an electride, count as an atom's unless the density has a maximum there."], "values": {"mean_charges_e": {"Zr": 0.01}, "mean_basin_volumes_Å3": {"Zr": 23.4}}, "structure": {"cell": {"a": 3.246, "c": 5.153}, "sites": [["Zr", "2c", "1/3", "2/3", 0.25]], "relaxed_in": "r²SCAN", "starting_structure": "a measured one from the Crystallography Open Database"}, "ground_state": {"method": "r²SCAN", "program": "dft", "energy_above_hull_meV_per_atom": 12, "magnetic_order": "none"}, "notes_on_the_results": {"notes": ["LAPW finds under 0.02 electrons per formula unit in maxima of the density that belong to no atom, but a small change of the density could enlarge them.", "A run by PAW on the same build, with a cutoff of 700 eV, has 0.01 electrons per formula unit outside the atoms, and the same charges within 0.01 e.", "The remaining notes are on the crystal's structure and ground state.", "r²SCAN puts another form of this element lower, and its energy above the hull is measured from that."]}, "run_times": {"this_property": ["r²SCAN single point with Bader charges (2 atoms, 5,200 k-points): 7 s on 4 vCPUs (AMD EPYC).", "r²SCAN all-electron LAPW single point with Bader charges (2 atoms, 5,200 k-points): 37 s on 4 vCPUs (Intel Xeon).", "r²SCAN single point with Bader charges (2 atoms, 5,200 k-points, 700 eV cutoff): 13 s on 4 vCPUs (Intel Xeon).", "Together these used 3.8 vCPU-minutes."]}}